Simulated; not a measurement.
{"formula": "Cu2As2O7", "space_group": "C2/m", "property": "refractive index and optical absorption", "method": {"name": "r²SCAN by independent particles, moved to HSE06's gap, without excitons, local fields, phonons or spin–orbit coupling", "program": "dft", "known_error": "We have no test on magnets, and in our tests on 54 other crystals with direct gaps over 1.2 eV, it missed the refractive index measured below the gap by 3% on average."}, "notes": ["The onsets share the error of HSE06's gap. In our tests on nine magnetic oxides of copper, HSE06's gap was always wider than the measured one, by 1.4 eV on average.", "Coordinates of k are in the reciprocal axes of the conventional cell.", "The remaining notes are on the crystal's structure and ground state.", "A crystal with this formula and space group has been made, but this one began from another, predicted structure, and needn't have the same arrangement of atoms.", "r²SCAN can choose the wrong magnetic order, or give one to a crystal that really has none."], "caution": "Some of these results are doubtful; see the notes after them.", "structure": {"cell": {"a": 6.149, "b": 8.677, "c": 4.841, "beta": 96.23}, "sites": [["Cu", "4g", 0, 0.3104, 0], ["As", "4i", 0.2578, 0, 0.3953], ["O", "2c", 0, 0, 0.5], ["O", "4i", 0.4045, 0, 0.7176], ["O", "8j", 0.2495, 0.1679, 0.2126]], "relaxed_in": "r²SCAN", "starting_structure": "a calculated one from the Alexandria database"}, "values": {"refractive_index_at_long_wavelengths": 1.91, "electronic_permittivity": 3.64, "refractive_index_at_589_nm": 1.96, "refractive_index_at_589_nm_by_polarisation": {"at 25° from c": 1.92, "along b": 1.92, "at 19° from a": 2.04}, "birefringence_at_long_wavelengths": 0.099, "birefringence_at_589_nm": 0.119, "abbe_number": 22, "onset_of_direct_absorption_at_1_per_μm_eV": 3.68, "onset_above_band_gap_eV": 0.3, "onset_of_direct_absorption_at_10_per_μm_eV": 3.75, "direct_absorption_at_589_nm_per_μm": 0, "efficiency_of_an_ideal_solar_cell_0.5_μm_thick_by_direct_absorption_percent": 0.6}, "ground_state": {"method": "r²SCAN", "program": "dft", "energy_above_hull_meV_per_atom": 58, "magnetic_order": "antiferromagnetic"}, "notes_on_the_results": {"notes": ["Every transition is moved up by 2.70 eV, which makes the least direct gap 3.68 eV, as in HSE06. The band gap in HSE06 is 3.37 eV, and without phonons nothing is absorbed between the two.", "The transition across r²SCAN's least direct gap, at a point near k = (0.28, 0, 0.25), is weak: its Kane energy 2|p|²/m is 0.02 eV, as a mean over polarisations. No transition at that point up to 3.0 eV higher has a mean Kane energy of 1 eV. But absorption is strong just above that gap, so the transition across the least direct gap doesn't describe the edge.", "The polarisations' onsets lie close together: their spread, from where one reaches 1 per μm to where all do, is 0.04 eV.", "Up to 11 eV, the mean ε₂, smoothed by 0.1 eV, has peaks of 2.4 at 3.9 eV, 2.3 at 4.9 eV, 2.8 at 6.3 eV and 2.5 at 8.3 eV.", "The shift exceeds the gap that it corrects, so the strength of the absorption near the edge is uncertain. Where that absorption is strong, the index is uncertain too, even at long wavelengths. In a magnet one shift for all transitions is crude, and those within an ion's own shell, which colour many such crystals, are missing. Local fields, which are strong in a molecule or a molecular ion, would lower the index most along its bonds, and can halve the birefringence.", "The remaining notes are on the crystal's structure and ground state.", "Started from a learned potential's guess instead, DFT relaxes the crystal into another form, with space group C2/m and 12.35 Å³ per atom, which is 46 meV per atom lower.", "Another structure of this formula, a measured one (COD 4505377) in space group C2/c, lies 56 meV per atom below the crystal.", "Without a U, the gap in r²SCAN of a compound with moments on an open d shell can be several times too narrow."]}, "run_times": {"this_property": ["HSE06 single point with band energies (11 atoms, 75 k-points, bands at 7 k-points, spin-polarised): 40 s on 16 vCPUs (AMD EPYC).", "r²SCAN single point with independent-particle optics (11 atoms, 288 k-points, 85 bands, k·p interpolation between the k-points, spin-polarised): 45 s on 16 vCPUs (AMD EPYC).", "r²SCAN single point with independent-particle optics (11 atoms, 288 k-points, 1 k-point for the optics, 15 empty bands, spin-polarised): 51 s on 16 vCPUs (AMD EPYC).", "Together these used 36 vCPU-minutes."]}}